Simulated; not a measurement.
{"formula": "Zr6ZnSn2", "space_group": "P-62m", "property": "electric field gradients and quadrupole couplings", "method": {"name": "r²SCAN", "program": "dft", "known_error": "In our tests on 74 crystals, 83 quadrupole couplings of various elements lay typically 10% from the measured ones, and within 25% four times in five, though small ones can be far off."}, "notes": ["The gradients are for atoms at rest. Vzz is the tensor's principal value of largest size. A coupling is the size of eQVzz/h, for the isotope's tabulated quadrupole moment Q (Stone, IAEA, INDC(NDS)-0833, 2021). A site's number counts its element's sites in the structure's order.", "Spin–orbit coupling is left out, which can move the gradients at and beside Sn. In our tests it moved some heavy elements' by next to nothing, and Bi's in Bi₂Se₃ by over half."], "caution": "Some of these results are doubtful; see the notes after them.", "structure": {"cell": {"a": 7.788, "c": 3.8}, "sites": [["Zr", "3f", 0.399, 0, 0], ["Zr", "3g", 0.7518, 0, 0.5], ["Zn", "1a", 0, 0, 0], ["Sn", "2d", "1/3", "2/3", 0.5]], "relaxed_in": "r²SCAN", "starting_structure": "a calculated one from the Alexandria database"}, "values": {"sites": {"Zr1": {"Vzz_1e21_V_per_m2": 4.23, "asymmetry": 0.36, "isotope": "91Zr", "quadrupole_coupling_size_MHz": 18.0, "highest_NQR_line_MHz": 5.28}, "Zr2": {"Vzz_1e21_V_per_m2": 2.15, "asymmetry": 0.98, "isotope": "91Zr", "quadrupole_coupling_size_MHz": 9.15, "highest_NQR_line_MHz": 2.43}, "Zn": {"Vzz_1e21_V_per_m2": -1.79, "asymmetry": 0.0, "Vzz_axis": "along c", "isotope": "67Zn", "quadrupole_coupling_size_MHz": 5.29, "highest_NQR_line_MHz": 1.59}, "Sn": {"Vzz_1e21_V_per_m2": 10.3, "asymmetry": 0.0}}}, "ground_state": {"method": "r²SCAN", "program": "dft", "energy_above_hull_meV_per_atom": 17, "magnetic_order": "none"}, "notes_on_the_results": {"notes": ["At Zr1, Zr2 and Sn, a coarser mesh of k-points may change the gradient by up to a quarter, or by 0.04 × 10²¹ V/m² where it is small.", "Where the asymmetry is near 1, Vzz's sign and axis say little."]}, "run_times": {"this_property": ["r²SCAN single point with electric field gradients (9 atoms, 2,662 k-points): 22 s on 16 vCPUs (AMD EPYC).", "r²SCAN single point with electric field gradients (9 atoms, 1,088 k-points): 37 s on 4 vCPUs (AMD EPYC).", "Together these used 8.3 vCPU-minutes."]}}